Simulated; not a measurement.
{"material": "amorphous SiO₂/largely crystalline HfO₂ with an oxide layer of 75% Mo and 25% Ba", "family": "dipole layers between amorphous silica and largely crystalline hafnia", "design": {"dopant": "Mo", "codopant": "Ba", "share": 25}, "added_cations_1e14_per_cm2": {"Ba": 1.81, "Mo": 5.44}, "method": "Learned potentials made this structure. NEP89 quenched the two films, and PET-MAD relaxed them, and then, with every mass set to 25 u, melted the middle of the stack at 5000 K, held it at 3200 K for 4.5 ps, cooled it to 1400 K in 9 ps and then to 100 K, and relaxed it. r²SCAN at 500 eV (PAW, Γ point, dipole correction) then relaxed it for up to 12 steps, towards 0.12 eV/Å. Atoms tagged 0 stayed where the potentials put them, and those tagged 2 moved as one body. The undoped stacks' and crystalline oxides' values were calculated beforehand in the DFT code, with the same PAW files. A threshold shift is the vacuum step of a blank, which is the same stack with a layer of HfO₂, less this stack's.", "check_against_measurements": "This method missed its check: for six elements, differences between mean shifts were 0.32 V off, where 0.25 was allowed and predicting no change gives 0.44. That supports a large change's direction, and not its size. The other quantities are unchecked. No measured shift was compared for Ba. No measured shift was compared for Mo.", "limits": "There is no silicon channel, gate metal or fixed charge, and the layer was put at the interface by hand. The potentials have no explicit long-range electrostatics. PET-MAD's energies favour large dipoles more than r²SCAN's do, so it probably exaggerates differences between layers. The slab's free faces can set its gap. The melt's height is fixed by an assumed volume for each oxide, which the added thickness mostly repeats.", "note": "This is one small glass. Its step scatters from glass to glass by 0.6 to 1.2 V, depending on the layer, so only the mean of many is a prediction. A state's shares are as the DFT code divides it among the atoms, and another division would give other shares.", "zero_of_the_shifts": "The blank only adds HfO₂ to HfO₂, which should shift nothing, yet its vacuum step lies 0.26 ± 0.05 V from that of the stack with no layer, for an unknown cause. So the zero of these shifts is unsure by about that much, and those from the blank were mostly more negative than the measured ones.", "threshold_shift_of_all_cells_V": {"mean": -0.727, "standard_error": 0.089, "cells": 125, "mean_from_the_stack_with_no_layer": -0.458}, "r2SCAN": {"vacuum_step_hafnia_less_silica_eV": -0.796, "slab_gap_eV": 2.609, "highest_filled_state_shares": {"Si": 0.0, "O": 0.95, "Hf": 0.05, "Mo": 0.0, "Ba": 0.0}, "lowest_empty_state_shares": {"Si": 0.0, "O": 0.38, "Hf": 0.05, "Mo": 0.56, "Ba": 0.0}, "threshold_shift_V": -0.608, "largest_force_left_eV_per_angstrom": 0.093, "dopants": {"Ba": {"effective_coordination_number": 6.02, "oxygen_bond_angstrom": 2.723, "share_of_its_oxygens_on_Si": 0.0, "share_of_its_oxygens_on_Hf": 0.67}, "Mo": {"effective_coordination_number": 3.9, "oxygen_bond_angstrom": 1.777, "share_of_its_oxygens_on_Si": 0.21, "share_of_its_oxygens_on_Hf": 0.33}}, "Si_O_Si_bridges": 45, "oxygens_on_one_Si": 6, "O_O_bonds": 0}, "structure_from_the_learned_potentials": {"cell_angstrom": [10.5, 10.5, 30.0], "elements": "Si O Si O O Si Si O Si O O O O Si O Si O O O O Si O Si O O Si Si Si O O O O Si O O Si O O O Si O O O Si O Si O O O O O O O Si Si O O O O O O O Si Si Si O Si O O Si O O O Hf O O O Hf Hf O Hf O O O O O O O O O O Hf O O O Hf O O O Hf O O O O O Hf O O O Hf O Hf O Hf Hf O Hf O O O O O Hf Hf O Hf Hf O O O Hf O Hf Hf O O Hf O O O Hf O Hf Hf O Mo O Mo O O O Mo Mo O O O O O O Mo Ba Mo O O O O O O O O Ba O", "tags": "0000110001101111111110100001111010101101010011010100110011100000000011001221112122121221222111111121221122212212212212111222111122122112212221111111111111111111111111111111", "positions_angstrom": [[4.75, 7.036, 8.389], [2.42, 5.132, 5.643], [0.911, 1.338, 5.908], [9.968, 1.146, 5.139], [8.353, 0.6, 11.707], [7.21, 5.56, 9.009], [4.015, 5.354, 6.021], [6.361, 6.863, 8.599], [9.177, 10.267, 5.572], [10.174, 7.484, 9.529], [5.629, 0.828, 11.597], [8.077, 5.046, 7.742], [0.161, 1.906, 11.975], [4.24, 0.714, 10.754], [6.159, 4.557, 9.755], [1.174, 8.951, 12.682], [2.662, 4.277, 10.149], [9.705, 8.519, 18.763], [4.522, 0.886, 9.164], [1.947, 8.878, 9.285], [1.623, 4.822, 9.061], [4.184, 5.686, 7.63], [2.994, 8.443, 10.462], [8.884, 2.545, 7.854], [4.571, 6.675, 5.233], [6.017, 2.934, 5.996], [1.333, 4.062, 6.237], [7.072, 1.362, 11.095], [2.108, 7.969, 11.75], [6.566, 5.31, 12.354], [3.734, 9.736, 11.026], [9.097, 10.41, 7.212], [9.815, 6.102, 10.327], [2.568, 8.235, 5.252], [3.119, 1.794, 11.165], [8.727, 3.839, 6.881], [0.218, 9.822, 11.697], [7.075, 1.192, 9.47], [7.56, 3.459, 5.791], [9.568, 6.959, 13.226], [10.188, 4.301, 6.244], [7.133, 2.922, 11.529], [1.618, 2.688, 5.402], [0.97, 7.788, 8.605], [1.807, 6.377, 8.634], [9.928, 0.655, 11.254], [4.386, 8.223, 7.329], [8.232, 5.928, 10.189], [6.209, 0.022, 7.248], [9.901, 0.782, 9.644], [0.701, 8.116, 7.07], [10.209, 9.089, 5.052], [10.082, 6.164, 11.915], [3.06, 3.397, 11.444], [6.171, 10.5, 5.618], [0.667, 1.459, 7.508], [0.111, 4.828, 9.701], [4.59, 3.814, 11.785], [4.079, 7.389, 9.841], [5.818, 1.536, 5.157], [7.659, 10.104, 5.042], [1.819, 3.884, 7.758], [4.148, 8.184, 5.706], [5.887, 1.155, 8.358], [1.2, 8.951, 5.766], [4.926, 4.071, 5.604], [9.696, 1.158, 8.098], [5.078, 9.391, 5.117], [0.208, 8.019, 13.586], [6.084, 4.126, 11.317], [1.77, 10.483, 5.778], [5.759, 2.565, 7.567], [6.712, 7.546, 21.308], [4.279, 2.417, 24.534], [0.278, 9.421, 22.945], [9.41, 0.692, 21.234], [9.043, 5.711, 19.756], [5.332, 9.527, 20.742], [6.944, 7.667, 23.431], [0.508, 0.393, 19.18], [4.281, 5.916, 24.532], [3.135, 0.668, 24.955], [1.95, 6.992, 16.298], [5.578, 7.665, 24.903], [9.097, 6.055, 14.441], [0.28, 5.919, 22.945], [5.529, 9.42, 22.947], [3.896, 6.085, 19.221], [0.326, 4.167, 24.9], [8.055, 2.417, 23.142], [8.057, 5.917, 23.14], [8.347, 5.86, 16.322], [1.35, 6.104, 19.385], [9.407, 2.911, 19.525], [1.152, 4.218, 21.18], [0.048, 6.195, 20.915], [1.58, 0.486, 21.322], [1.404, 7.817, 21.28], [8.385, 4.167, 24.953], [5.321, 5.92, 20.823], [5.526, 2.418, 22.946], [3.137, 7.668, 24.954], [4.142, 0.937, 20.402], [9.337, 7.873, 21.075], [0.275, 2.416, 22.942], [9.53, 2.416, 24.53], [3.134, 4.168, 24.958], [4.23, 7.695, 21.192], [5.576, 4.166, 24.903], [9.533, 9.416, 24.533], [6.559, 5.909, 19.27], [9.53, 5.916, 24.53], [0.328, 0.668, 24.902], [7.869, 4.151, 19.328], [1.694, 4.167, 23.429], [2.807, 9.418, 23.143], [7.862, 7.568, 19.549], [5.529, 5.917, 22.946], [2.568, 4.358, 17.462], [2.014, 3.692, 12.622], [3.81, 5.393, 15.122], [8.387, 0.669, 24.958], [4.281, 9.417, 24.532], [6.944, 0.667, 23.432], [8.09, 4.185, 17.315], [10.426, 9.648, 20.817], [2.539, 4.398, 19.538], [10.164, 6.326, 17.052], [2.804, 2.418, 23.144], [2.808, 5.916, 23.143], [5.429, 2.344, 20.894], [5.577, 0.669, 24.904], [1.693, 0.666, 23.428], [2.781, 7.642, 19.803], [9.439, 3.47, 13.77], [8.056, 9.418, 23.149], [1.695, 7.667, 23.429], [6.523, 0.67, 21.33], [8.386, 7.664, 24.957], [0.328, 7.668, 24.901], [6.943, 4.167, 23.429], [4.146, 4.056, 20.746], [2.592, 0.547, 18.945], [0.298, 2.109, 20.726], [6.525, 9.061, 19.235], [6.605, 6.808, 13.376], [3.807, 9.32, 19.274], [2.724, 0.24, 15.248], [0.713, 1.606, 14.716], [6.767, 4.124, 21.236], [3.584, 1.595, 14.72], [5.792, 2.061, 17.306], [0.298, 8.005, 17.377], [4.293, 1.197, 17.715], [1.992, 9.889, 13.702], [8.108, 7.737, 12.833], [1.98, 2.472, 19.374], [1.946, 0.595, 16.877], [1.124, 4.341, 14.958], [0.513, 2.906, 13.559], [5.173, 7.853, 17.128], [2.322, 5.276, 15.93], [6.544, 6.469, 15.118], [5.287, 7.777, 13.038], [6.304, 2.709, 19.02], [5.483, 3.352, 16.258], [1.766, 8.647, 18.266], [7.076, 1.042, 16.696], [3.927, 9.571, 15.67], [7.691, 7.299, 17.423], [9.771, 1.432, 17.104], [10.374, 9.126, 16.166]]}, "structure_after_r2SCAN": {"cell_angstrom": [10.5, 10.5, 30.0], "elements": "Si O Si O O Si Si O Si O O O O Si O Si O O O O Si O Si O O Si Si Si O O O O Si O O Si O O O Si O O O Si O Si O O O O O O O Si Si O O O O O O O Si Si Si O Si O O Si O O O Hf O O O Hf Hf O Hf O O O O O O O O O O Hf O O O Hf O O O Hf O O O O O Hf O O O Hf O Hf O Hf Hf O Hf O O O O O Hf Hf O Hf Hf O O O Hf O Hf Hf O O Hf O O O Hf O Hf Hf O Mo O Mo O O O Mo Mo O O O O O O Mo Ba Mo O O O O O O O O Ba O", "tags": "0000110001101111111110100001111010101101010011010100110011100000000011001221112122121221222111111121221122212212212212111222111122122112212221111111111111111111111111111111", "positions_angstrom": [[4.75, 7.036, 8.389], [2.42, 5.132, 5.643], [0.911, 1.338, 5.908], [9.968, 1.146, 5.139], [8.36, 0.605, 11.706], [7.208, 5.557, 9.012], [4.015, 5.354, 6.021], [6.361, 6.863, 8.599], [9.177, 10.267, 5.572], [10.156, 7.47, 9.484], [5.634, 0.822, 11.584], [8.077, 5.046, 7.742], [0.238, 1.811, 11.98], [4.241, 0.721, 10.748], [6.161, 4.568, 9.777], [1.167, 8.92, 12.647], [2.704, 4.3, 10.123], [10.052, 8.378, 18.598], [4.524, 0.872, 9.156], [1.943, 8.884, 9.276], [1.641, 4.828, 9.054], [4.184, 5.686, 7.63], [2.994, 8.451, 10.451], [8.884, 2.545, 7.854], [4.571, 6.675, 5.233], [6.017, 2.934, 5.996], [1.333, 4.062, 6.237], [7.078, 1.36, 11.09], [2.114, 7.943, 11.723], [6.607, 5.3, 12.384], [3.707, 9.753, 11.024], [9.097, 10.41, 7.212], [9.823, 6.088, 10.288], [2.568, 8.235, 5.252], [3.143, 1.825, 11.149], [8.727, 3.839, 6.881], [0.156, 9.732, 11.664], [7.078, 1.198, 9.464], [7.56, 3.459, 5.791], [9.608, 6.937, 13.166], [10.188, 4.301, 6.244], [7.137, 2.919, 11.527], [1.618, 2.688, 5.402], [0.97, 7.788, 8.605], [1.82, 6.385, 8.635], [9.934, 0.616, 11.251], [4.386, 8.223, 7.329], [8.24, 5.919, 10.183], [6.209, 0.022, 7.248], [9.903, 0.776, 9.641], [0.701, 8.116, 7.07], [10.209, 9.089, 5.052], [10.143, 6.167, 11.858], [3.081, 3.424, 11.428], [6.171, 10.5, 5.618], [0.667, 1.459, 7.508], [0.119, 4.815, 9.664], [4.6, 3.842, 11.8], [4.085, 7.403, 9.834], [5.818, 1.536, 5.157], [7.659, 10.104, 5.042], [1.819, 3.884, 7.758], [4.148, 8.184, 5.706], [5.887, 1.155, 8.358], [1.2, 8.951, 5.766], [4.926, 4.071, 5.604], [9.696, 1.158, 8.098], [5.078, 9.391, 5.117], [0.254, 7.968, 13.588], [6.101, 4.136, 11.344], [1.77, 10.483, 5.778], [5.759, 2.565, 7.567], [7.102, 7.378, 21.176], [4.699, 2.24, 24.39], [0.699, 9.243, 22.802], [9.827, 0.509, 21.145], [9.458, 5.537, 19.623], [5.735, 9.389, 20.624], [7.365, 7.49, 23.288], [0.852, 0.262, 19.069], [4.702, 5.738, 24.389], [3.556, 0.49, 24.812], [2.262, 6.824, 16.271], [5.998, 7.488, 24.76], [9.094, 5.989, 14.325], [0.701, 5.742, 22.802], [5.949, 9.242, 22.804], [4.282, 5.85, 19.138], [0.746, 3.989, 24.757], [8.475, 2.24, 22.999], [8.477, 5.74, 22.997], [8.49, 5.797, 16.249], [1.738, 5.939, 19.184], [9.772, 2.73, 19.401], [1.55, 4.06, 21.02], [0.485, 6.028, 20.759], [2.01, 0.298, 21.145], [1.846, 7.635, 21.103], [8.805, 3.99, 24.81], [5.697, 5.745, 20.693], [5.946, 2.241, 22.803], [3.557, 7.491, 24.811], [4.546, 0.743, 20.261], [9.757, 7.695, 20.939], [0.696, 2.239, 22.799], [9.951, 2.239, 24.386], [3.555, 3.99, 24.815], [4.629, 7.546, 21.013], [5.997, 3.989, 24.759], [9.954, 9.239, 24.39], [6.971, 5.733, 19.184], [9.95, 5.739, 24.387], [0.749, 0.491, 24.759], [8.248, 4.005, 19.222], [2.114, 3.99, 23.286], [3.227, 9.241, 23.0], [8.247, 7.4, 19.458], [5.95, 5.739, 22.802], [3.0, 4.17, 17.302], [1.978, 3.736, 12.551], [3.895, 5.15, 14.77], [8.808, 0.492, 24.814], [4.701, 9.24, 24.389], [7.364, 0.49, 23.288], [8.341, 4.082, 17.198], [10.834, 9.464, 20.694], [2.932, 4.22, 19.394], [10.361, 6.285, 16.826], [3.224, 2.241, 23.001], [3.228, 5.739, 23.0], [5.808, 2.177, 20.768], [5.997, 0.492, 24.761], [2.114, 0.489, 23.285], [3.22, 7.467, 19.587], [9.53, 3.493, 13.653], [8.476, 9.24, 23.006], [2.116, 7.49, 23.286], [6.921, 0.524, 21.199], [8.807, 7.487, 24.814], [0.748, 7.491, 24.758], [7.363, 3.99, 23.286], [4.525, 3.853, 20.635], [2.934, 0.352, 18.844], [0.678, 1.934, 20.587], [7.046, 9.037, 19.194], [6.691, 6.822, 13.377], [4.282, 9.148, 19.05], [2.828, 0.358, 15.028], [0.677, 1.545, 14.704], [7.171, 3.922, 21.094], [3.378, 1.853, 14.447], [6.119, 1.938, 17.151], [0.666, 7.877, 17.236], [4.658, 1.022, 17.557], [1.986, 9.908, 13.609], [8.18, 7.757, 12.788], [2.389, 2.286, 19.241], [2.251, 0.532, 16.755], [1.226, 4.216, 14.992], [0.58, 2.865, 13.544], [5.91, 8.769, 16.877], [2.572, 5.098, 15.817], [6.644, 6.568, 15.13], [5.389, 7.804, 13.011], [6.634, 2.578, 18.846], [5.8, 3.124, 15.994], [2.105, 8.576, 18.198], [7.308, 0.769, 16.568], [4.25, 9.894, 15.178], [7.954, 7.267, 17.352], [10.015, 1.175, 17.082], [10.759, 9.061, 16.08]]}, "run_times": ["melt and quench of 2 cells with the learned potential PET-MAD, 64 runs (172 atoms): 2,215 to 5,011 s each on 4 vCPUs (AMD EPYC, Intel Xeon).", "r²SCAN relaxation, 128 runs (172 atoms): 112 to 2,247 s each on 16 vCPUs (AMD EPYC, Intel Xeon).", "HSE06 single point, 4 runs (172 atoms): 556 to 752 s each on 16 vCPUs (AMD EPYC, Intel Xeon)."]}